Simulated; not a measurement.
{"formula": "RbCrPuO6", "space_group": "P2_1", "property": "electric field gradients and quadrupole couplings", "method": {"name": "r²SCAN+U (U = 1 eV on Cr and 1 eV on Pu)", "program": "dft", "known_error": "In our tests on 74 crystals, none a known magnet or with a U, 83 quadrupole couplings lay typically 10% from the measured ones, but small ones can be far off, and in four salts with nearly degenerate d orbitals Fe's Mössbauer splittings were mostly 1.6 to 3 times too large."}, "notes": ["The gradients are for atoms at rest. Vzz is the tensor's principal value of largest size. A coupling is the size of eQVzz/h, for the isotope's tabulated quadrupole moment Q (Stone, IAEA, INDC(NDS)-0833, 2021). A site's number counts its element's sites in the structure's order.", "Spin–orbit coupling is left out, which can move the gradients at and beside Pu. In our tests it moved some heavy elements' by next to nothing, and Bi's in Bi₂Se₃ by over half.", "The gradients are those of the magnetic state, whose order, uneven filling of the orbitals or slight distortion can give a site a gradient or an asymmetry that the structure's symmetry forbids. Where it makes a site's atoms differ, the largest is given. An NQR line leaves out the hyperfine field of that order, which would split it.", "The remaining notes are on the crystal's structure and ground state.", "With spin–orbit coupling a gap in r²SCAN+U is usually too narrow, so it needn't be nearer the real one than the gap without.", "r²SCAN+U can choose the wrong magnetic order, or give one to a crystal that really has none."], "caution": "Some of these results are doubtful; see the notes after them.", "values": {"sites": {"Rb1": {"Vzz_1e21_V_per_m2": -4.35, "asymmetry": 0.7, "Vzz_axis": "towards a neighbouring O", "isotope": "87Rb", "quadrupole_coupling_size_MHz": 14.1, "highest_NQR_line_MHz": 7.59}, "Rb2": {"Vzz_1e21_V_per_m2": -5.78, "asymmetry": 0.27, "Vzz_axis": "at 30° to its shortest bond (to O)", "isotope": "87Rb", "quadrupole_coupling_size_MHz": 18.7, "highest_NQR_line_MHz": 9.44}, "Cr1": {"Vzz_1e21_V_per_m2": 3.4, "asymmetry": 0.39, "isotope": "53Cr", "quadrupole_coupling_size_MHz": 12.3, "highest_NQR_line_MHz": 6.33}, "Cr2": {"Vzz_1e21_V_per_m2": 2.14, "asymmetry": 0.43, "isotope": "53Cr", "quadrupole_coupling_size_MHz": 7.77, "highest_NQR_line_MHz": 4.0}, "Pu1": {"Vzz_1e21_V_per_m2": null}, "Pu2": {"Vzz_1e21_V_per_m2": null}, "O1": {"Vzz_1e21_V_per_m2": 3.71, "asymmetry": 0.01, "isotope": "17O", "quadrupole_coupling_size_MHz": 2.3, "highest_NQR_line_MHz": 0.689}, "O2": {"Vzz_1e21_V_per_m2": 3.87, "asymmetry": 0.12, "isotope": "17O", "quadrupole_coupling_size_MHz": 2.4, "highest_NQR_line_MHz": 0.717}, "O3": {"Vzz_1e21_V_per_m2": 3.35, "asymmetry": 0.59, "isotope": "17O", "quadrupole_coupling_size_MHz": 2.08, "highest_NQR_line_MHz": 0.588}, "O4": {"Vzz_1e21_V_per_m2": 3.67, "asymmetry": 0.43, "isotope": "17O", "quadrupole_coupling_size_MHz": 2.27, "highest_NQR_line_MHz": 0.658}, "O5": {"Vzz_1e21_V_per_m2": 3.35, "asymmetry": 0.71, "isotope": "17O", "quadrupole_coupling_size_MHz": 2.07, "highest_NQR_line_MHz": 0.575}, "O6": {"Vzz_1e21_V_per_m2": 3.16, "asymmetry": 0.28, "isotope": "17O", "quadrupole_coupling_size_MHz": 1.96, "highest_NQR_line_MHz": 0.578}, "O7": {"Vzz_1e21_V_per_m2": 3.39, "asymmetry": 0.23, "isotope": "17O", "quadrupole_coupling_size_MHz": 2.1, "highest_NQR_line_MHz": 0.624}, "O8": {"Vzz_1e21_V_per_m2": 3.58, "asymmetry": 0.24, "isotope": "17O", "quadrupole_coupling_size_MHz": 2.21, "highest_NQR_line_MHz": 0.657}, "O9": {"Vzz_1e21_V_per_m2": 3.24, "asymmetry": 0.7, "isotope": "17O", "quadrupole_coupling_size_MHz": 2.01, "highest_NQR_line_MHz": 0.558}, "O10": {"Vzz_1e21_V_per_m2": 3.25, "asymmetry": 0.53, "isotope": "17O", "quadrupole_coupling_size_MHz": 2.01, "highest_NQR_line_MHz": 0.576}, "O11": {"Vzz_1e21_V_per_m2": -3.29, "asymmetry": 0.76, "isotope": "17O", "quadrupole_coupling_size_MHz": 2.04, "highest_NQR_line_MHz": 0.562}, "O12": {"Vzz_1e21_V_per_m2": 3.69, "asymmetry": 0.24, "isotope": "17O", "quadrupole_coupling_size_MHz": 2.28, "highest_NQR_line_MHz": 0.677}}}, "structure": {"cell": {"a": 6.462, "b": 11.723, "c": 9.003, "beta": 98.44}, "sites": [["Rb", "2a", 0.0187, 0, 0.358], ["Rb", "2a", 0.0358, 0.557, 0.1543], ["Cr", "2a", 0.466, 0.1052, 0.6276], ["Cr", "2a", 0.4861, 0.5557, 0.8493], ["Pu", "2a", 0.4189, 0.3039, 0.9401], ["Pu", "2a", 0.4724, 0.8294, 0.6542], ["O", "2a", 0.1794, 0.2908, 0.8126], ["O", "2a", 0.2525, 0.8201, 0.511], ["O", "2a", 0.2906, 0.0197, 0.6823], ["O", "2a", 0.3017, 0.3375, 0.1984], ["O", "2a", 0.3154, 0.5045, 0.9508], ["O", "2a", 0.3259, 0.1248, 0.0444], ["O", "2a", 0.3437, 0.8202, 0.9249], ["O", "2a", 0.3594, 0.1878, 0.489], ["O", "2a", 0.3651, 0.5147, 0.4263], ["O", "2a", 0.3672, 0.6392, 0.7188], ["O", "2a", 0.4207, 0.9422, 0.2226], ["O", "2a", 0.4216, 0.6808, 0.2291]], "relaxed_in": "r²SCAN+U (U = 1 eV on Cr and 1 eV on Pu)", "starting_structure": "a calculated one from the Alexandria database"}, "ground_state": {"method": "r²SCAN+U", "program": "dft", "energy_above_hull_meV_per_atom": 41, "magnetic_order": "antiferromagnetic", "kind_of_order_is_decided_in_this_method": false}, "notes_on_the_results": {"notes": ["In 10²¹ V/m², Vzz comes out as +74.0 (asymmetry 0.11) at Pu1 and +59.9 (asymmetry 0.66) at Pu2. That isn't given as a value, since the f shell may be partly filled, and this calculation can't be relied on for which of its orbitals are filled.", "The remaining notes are on the crystal's structure and ground state.", "The crystal's relaxation began in space group C2 with 9 atoms in the primitive cell, and didn't keep that symmetry.", "The ground state's moments on plutonium are the spins alone, without the orbital moments that spin–orbit coupling brings. The real moments on plutonium, and their order, may be quite different, or they may vanish.", "Against the structure on which the magnetic orders were first compared, the lowest one's relaxation strains the crystal by up to 22.7% and shifts atoms by up to 1.43 Å.", "The electrons with a U may settle in several states, and this is the lowest that a search found in this cell. An order of f orbitals can distort a crystal far more here than it really does.", "The ground state's band edges weren't searched for again with spin–orbit coupling, so its gap with that may be too wide."]}, "run_times": {"this_property": ["r²SCAN+U single point with electric field gradients (36 atoms, 96 k-points, spin-polarised): 12 min on 16 vCPUs (Intel Xeon)."]}}